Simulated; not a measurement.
{"formula": "ScZr5Ni6", "space_group": "Immm", "property": "relaxed structure and formation energy", "method": {"name": "r²SCAN", "program": "dft", "known_error": "On alloys and other crystals with few anions or none in our tests, it missed measured formation enthalpies by 0.05 eV per atom and volumes by 1.5% on average. Its competing phases and elements may have used any of our builds. Put on one zero, their energies agreed within 0.13 meV per atom in nine of ten, but about one magnetic run in fifty ended in another state."}, "notes": ["A learned potential took the relaxation's first steps, and DFT finished it. No distortion of lower symmetry was looked for, except any that an order of spins or orbitals brings, so the crystal may be unstable against one.", "The hull is built from a list of measured and predicted phases of these elements, in the same method. Most of those were relaxed by a learned potential and then loosely by DFT, which in a few left the potential's cell as it was.", "In our tests the cohesive energies of 22 transition metals missed by 0.4 eV per atom on average, and a compound carries its elements' errors in proportion.", "The states at the Fermi level are averaged over about 0.1 eV.", "A label such as Zr1 counts that element's sites, in the structure's order.", "The formation energy is relative to hcp Sc (ferromagnetic in r²SCAN, unlike the real metal; the moments lower that metal by about 40 meV per Sc atom), ω-Zr (lower in r²SCAN than its usual form) and ferromagnetic fcc Ni.", "Our list of phases has no other structure of this formula, so none was compared.", "r²SCAN can give a metal moments that are too large, or that the real one lacks, and can choose the wrong order."], "values": {"formation_energy_eV_per_atom": -0.345, "energy_above_hull_meV_per_atom": 112, "cohesive_energy_eV_per_atom": 5.38, "band_gap_eV": 0.0, "states_at_fermi_level_per_eV_per_atom": 0.85, "unenhanced_sommerfeld_coefficient_mJ_per_K2_per_mol_of_atoms": 2.01, "density_g_per_cm3": 7.3, "volume_Å3_per_atom": 16.17, "magnetic_order": "antiferromagnetic", "kind_of_order_is_decided_in_this_method": true, "net_moment_μB_per_formula_unit": 0.0, "dimensions_of_bonding": 3, "is_polar": false, "nearest_neighbours_Å": {"Sc–Ni": 2.63, "Zr–Ni": 2.68}, "neighbours": {"Sc": "8 Ni (4 at 2.63 and 4 at 2.77 Å) and 6 Zr (4 at 3.19 and 2 at 3.29 Å)", "Zr1": "8 Ni (4 at 2.92 and 4 at 2.94 Å), 4 Zr at 3.01 Å and 2 Sc at 3.29 Å", "Zr2": "8 Ni (2 at 2.71, 2 at 2.77 and 4 at 2.88 Å) and 6 Zr (2 at 3.01, 2 at 3.21 and 2 at 3.30 Å)", "Zr3": "8 Ni (6 at 2.68 and 2 at 2.69 Å), 2 Sc at 3.19 Å and 4 Zr (2 at 3.21 and 2 at 3.30 Å)", "Ni1": "2 Sc at 2.63 Å, 6 Zr (2 at 2.68, 2 at 2.77 and 2 at 2.92 Å) and 5 Ni (1 at 2.81 and 4 at 3.23 Å)", "Ni2": "7 Zr at 2.68 to 2.94 Å, 1 Sc at 2.77 Å and 5 Ni (2 at 2.98, 1 at 2.99 and 2 at 3.23 Å)"}, "lowest_mixture_of_other_formulas": [{"formula": "ZrNi", "space_group": "Cmcm", "share_of_atoms": 0.833, "formation_energy_eV_per_atom": -0.456, "structure_is_from": "the Materials Project"}, {"formula": "ScNi", "space_group": "Pm-3m", "share_of_atoms": 0.167, "formation_energy_eV_per_atom": -0.466, "structure_is_from": "the Materials Project"}], "energy_above_that_mixture_meV_per_atom": 112}, "structure": {"cell": {"a": 4.458, "b": 6.571, "c": 13.249}, "sites": [["Sc", "2a", 0, 0, 0], ["Zr", "2d", 0.5, 0, 0.5], ["Zr", "4i", 0, 0, 0.347], ["Zr", "4j", 0.5, 0, 0.1722], ["Ni", "4h", 0, 0.2863, 0.5], ["Ni", "8l", 0, 0.2274, 0.1764]], "relaxed_in": "r²SCAN", "before_relaxation": {"source": "a calculated one from the Alexandria database", "space_group": "Immm", "cell": {"a": 4.486, "b": 6.591, "c": 13.373}, "sites": [["Sc", "2a", 0, 0, 0], ["Zr", "2d", 0.5, 0, 0.5], ["Zr", "4i", 0, 0, 0.3422], ["Zr", "4j", 0.5, 0, 0.1711], ["Ni", "4h", 0, 0.2759, 0.5], ["Ni", "8l", 0, 0.2356, 0.1714]]}}, "run_times": {"relaxation_and_ground_state": ["The learned potential PET-OMat, first guess at the structure, which DFT may not use (12 atoms): 8 s on 4 vCPUs (AMD EPYC).", "r²SCAN single point, 6 runs (12 atoms): from 24 s (160 k-points, light settings) to 78 s (160 k-points, spin-polarised, light settings) on 4 vCPUs (Intel Xeon), summing to 4.9 min.", "r²SCAN single point, 15 runs (spin-polarised): from 12 s (12 atoms, 240 k-points, light settings) to 1.9 min (24 atoms, 96 k-points, light settings) on 16 vCPUs, summing to 12 min.", "r²SCAN relaxation, 4 runs (spin-polarised): from 35 s (12 atoms, 192 k-points, 7 steps) to 4.2 min (24 atoms, 288 k-points, 6 steps) on 16 vCPUs (Intel Xeon), summing to 8.2 min.", "r²SCAN single point with band energies (24 atoms, 288 k-points, bands at 196 k-points, spin-polarised): 4.0 min on 16 vCPUs (Intel Xeon).", "Together these used 6.8 vCPU-hours."]}}